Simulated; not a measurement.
{"property": "formation energy and charge levels of a defect in a 2D semiconductor or insulator", "host": "monolayer MoTe₂ (2H)", "formula": "MoTe2", "defect": "an adatom of vanadium (V)", "symbol": "V_ad", "series": ["Adatoms on monolayer MoTe₂, with what is put in changing", "Monolayers with V as an adatom, with the host changing"], "method": "Plane-wave PAW DFT in our DFT code, on a free-standing monolayer that repeats only in its plane, with no symmetry and no vibrations. r²SCAN+rVV10 made 115 rough relaxations in a cell of 36 sites at one k-point, from different sites, remade bonds, random moves and net spins, and from the lowest neutral shapes among 120 relaxations in a learned potential. The search had no starts from the learned potential PET-MAD. In 3,051 other cases its starts gave a neutral form over 0.1 eV (4% of a typical gap) below the other first starts' in 1.0%, and such a form of another defect in 2.4%. That test covered only neutral states. r²SCAN+rVV10 relaxed the lowest few at each charge in the main cell of 108 sites at Γ, and HSE06, which has no dispersion here, relaxed the lowest few of those, and each charge's shape at the next. r²SCAN+rVV10 also tried HSE06's lowest. rev-vdW-DF2 relaxed only r²SCAN+rVV10's lowest, or failing that HSE06's. Each of these three functionals has its own lattice, which is held. Forces were brought under 0.025 eV/Å. The charges from −2 to +2 were tried. The screened hybrid is a single point on HSE06's structure. It is r²SCAN with a share of exact exchange that follows the sheet's calculated screening, from 5% at short range to 100% at long range. Spin–orbit coupling is only in the values that name it, which are single points with any moment along the normal. Each listed charge's lowest state in the main cell was tested by our DFT code's search for lower electronic states. A charged cell is corrected to a lone defect by our own form of the dielectric-slab correction (after Komsa and others, Phys. Rev. X 4, 031044), with r²SCAN+rVV10's static polarisabilities and the far atoms' potentials.", "lab_check_and_known_error": "This kind missed its lab check for levels, sites and ionisation energies, and passed it for the type of doping. The levels were measured by tunnelling in Mo and W dichalcogenides on substrates, while these sheets are free, and are themselves uncertain by 0.1 to 0.35 eV. With spin–orbit shifts added, HSE06's one-electron levels missed 21 measured depths by 0.30 eV on average (14% of the gap, against a mark of 10%), mostly by being shallower, and ordered 87% of clearly different pairs rightly. Its charge transition levels missed 12 by 0.29 eV (15%), the screened hybrid's by 0.27 (14%), and both ordered only 55% rightly. HSE06 had the measured type of doping in 24 of 26 cases, and the site, shape or spin in 10 of 14, some of them measured on thicker crystals, and two hosts' ionisation energies missed by 3% on average. Before doubtful measurements were set aside those were 25 of 29, 10 of 15 and, for three hosts, 6%. No formation energy was checked against a measurement. In r²SCAN+rVV10, and mostly in Mo and W dichalcogenides, a cell about twice as large moved formation energies and levels by 0.02 eV on average (under 1% of the mean energy or gap), though a shallow carrier's can move by 0.2. In that functional VASP repeated 49 formation energies to 0.02 eV on average (0.7% of their mean size), and 99 levels to under 0.01 eV (0.3% of the gap). In 59 cases from across this kind, a search with three times the starts found an HSE06 state that was over 0.1 eV lower (4% of a typical gap) at 10 of 195 charges, by up to 0.85 eV, though at none in a Mo or W dichalcogenide.", "definitions": "A defect counts as named while its guests stay near their sites and no other atom leaves its own by most of a bond. Other defects of the same atoms, such as swaps, weren't searched in full. Charge transition levels are thermodynamic, between the lowest shapes and spins found at each charge, and include the weakly screened energy of charging a sheet in vacuum. Of the band gaps, only the screened hybrid's and G₀W₀'s have that energy too, so a level just beyond another method's edge (a negative depth) can be inside a free sheet's gap. The screened hybrid's depths can be a few tenths of an eV too large, as its gap is mostly wider than G₀W₀'s and lacks spin–orbit coupling. A substrate or a dielectric would narrow the gap, and make donors and acceptors shallower. A carrier spreads over the cell if its mean weight on the outer half of the atoms is over 60% of that on all. A charge that is only such a carrier isn't counted, and a method that doesn't hold a charge has no value for its levels. A defect that is positive at mid-gap acts as a donor, and one that is negative as an acceptor, while a neutral one may still be a deep trap. There two charges are given where a level lies within 0.1 eV, and a neutral defect's spread carrier counts as given up. The screening length is 2π times the in-plane polarisability. One-electron levels are Kohn–Sham eigenvalues above that method's valence band, aligned by the far atoms with no charge correction. They're among the ten bands on either side of the last filled one, less those that spread over the cell. Without spin or spin–orbit coupling each holds two electrons. HSE06's solid reservoirs have r²SCAN+rVV10's cells, which are scaled to its own minimum unless they hold layers, chains or molecules. In a limit that is rich in one of the host's elements, the monolayer sets the other's, and no further compound is considered. A method in which the monolayer is unstable against its elements has no such limits. Heights count from the bent sheet, and nearest atoms are in Å from the defect's middle, with z along the normal. Moments are Hirshfeld's. A small v is a vacancy.", "notes": ["HSE06 suits metals poorly, so its formation energies that rest on metallic vanadium are less sure, though the levels don't rest on that. In HSE06, r²SCAN+rVV10 and rev-vdW-DF2 that metal has a cohesion of about 3.5, 4.9 and 5.6 eV an atom.", "In HSE06 and r²SCAN+rVV10 neutral V_ad is metastable, since the same atoms are lower as another defect, which is described at the end. No barrier between them was calculated, and no other neutral value is of that form.", "V_ad(0) has another spin within 0.05 eV in HSE06, so its spin is undecided.", "V_ad(-1) has opposed moments in HSE06, which favours them, so it may be a broken-symmetry stand-in for the true spin state. Its largest moment is 3.5 μB there, and 3.4 in r²SCAN+rVV10.", "In HSE06 the level to the charge -2 lies well inside the conduction band, and isn't listed.", "In the screened hybrid the charge -1 is stable over less than 0.15 eV, which is within the method's error."], "host_values": {"lattice_constants_Å": {"HSE06": [3.512], "r²SCAN+rVV10": [3.54], "rev-vdW-DF2": [3.538]}, "bonds_in_HSE06_Å": {"Mo–Te": [2.7]}, "band_gap_eV": {"HSE06": 1.57, "screened hybrid": 1.9, "r²SCAN+rVV10": 1.17, "rev-vdW-DF2": 1.11, "r²SCAN+rVV10 with spin–orbit coupling": 1.04, "G₀W₀ from r²SCAN, on HSE06's structure": 1.67}, "valence_band_from_the_vacuum_eV": {"HSE06": -5.22, "screened hybrid": -5.4, "r²SCAN+rVV10": -5.08, "rev-vdW-DF2": -5.08, "r²SCAN+rVV10 with spin–orbit coupling": -4.95}, "static_screening_length_in_r²SCAN+rVV10_Å": 67.6, "carriers_trapped_by_the_perfect_sheet": {"about": "In the same cells and methods, the sheet with no defect was searched for a pair of holes or of electrons that traps itself, from joined atoms and broken bonds, and in HSE06 for a single carrier, from a few distortions. A positive depth means that they are lower trapped than in the band, and a negative one that the state is metastable. No barrier to trapping was calculated, and none of this was checked against a measurement.", "states": [{"carriers": "an electron", "structure_in_HSE06": "No bond is made or broken. The largest moment is 0.78 μB, on Mo.", "transition": "(0/-1)", "below_the_conduction_band_eV": {"HSE06": -0.06, "screened hybrid": 0.02}}, {"carriers": "two electrons", "structure_in_HSE06": "No bond is made or broken. The largest moment is 0.80 μB, on Mo.", "transition": "(0/-2)", "below_the_conduction_band_eV": {"HSE06": -0.33, "screened hybrid": -0.24}}]}, "formation_energy_eV_per_formula_unit": {"HSE06": -1.0, "r²SCAN+rVV10": -0.66, "rev-vdW-DF2": -0.53}}, "formation_energy_when_neutral_eV": {"caution": "Some of these results are doubtful; see the notes after them.", "from non-magnetic bcc V": {"HSE06": 2.36, "r²SCAN+rVV10": 3.05, "rev-vdW-DF2": 3.53}, "notes_on_the_results": {"caution": ["At the charge 0 the same atoms were 0.2 eV lower as another defect, in HSE06, which isn't counted."]}}, "energy_released_as_the_free_neutral_atom_joins_the_sheet_eV": {"HSE06": 1.16, "r²SCAN+rVV10": 1.86, "rev-vdW-DF2": 2.03}, "charge_with_the_Fermi_level_at_mid_gap": {"HSE06": "+1", "screened hybrid": "+1 or 0", "r²SCAN+rVV10": "+1 or 0", "rev-vdW-DF2": "0"}, "charges_stable_within_the_gap": {"HSE06": [1, 0, -1], "screened hybrid": [1, 0, -1]}, "charge_transition_levels": [{"transition": "(+2/+1)", "from_the_vacuum_eV": {"HSE06": -5.51, "screened hybrid": -5.5, "r²SCAN+rVV10": -5.57, "rev-vdW-DF2": -5.7, "r²SCAN+rVV10 with spin–orbit coupling": -5.55}, "above_the_valence_band_eV": {"HSE06": -0.3, "screened hybrid": -0.1, "r²SCAN+rVV10": -0.5, "rev-vdW-DF2": -0.62, "r²SCAN+rVV10 with spin–orbit coupling": -0.61}, "below_the_conduction_band_eV": {"HSE06": 1.87, "screened hybrid": 2.0, "r²SCAN+rVV10": 1.67, "rev-vdW-DF2": 1.72, "r²SCAN+rVV10 with spin–orbit coupling": 1.64}}, {"transition": "(+1/0)", "caution": "Some of these results are doubtful; see the notes after them.", "from_the_vacuum_eV": {"HSE06": -4.3, "screened hybrid": -4.4, "r²SCAN+rVV10": -4.55, "rev-vdW-DF2": -4.72, "r²SCAN+rVV10 with spin–orbit coupling": -4.53}, "above_the_valence_band_eV": {"HSE06": 0.91, "screened hybrid": 1.0, "r²SCAN+rVV10": 0.53, "rev-vdW-DF2": 0.36, "r²SCAN+rVV10 with spin–orbit coupling": 0.41}, "below_the_conduction_band_eV": {"HSE06": 0.66, "screened hybrid": 0.91, "r²SCAN+rVV10": 0.65, "rev-vdW-DF2": 0.75, "r²SCAN+rVV10 with spin–orbit coupling": 0.62}, "notes_on_the_results": {"caution": ["At the charge 0 the same atoms were 0.2 eV lower as another defect, in HSE06, which isn't counted."]}}, {"transition": "(0/-1)", "caution": "Some of these results are doubtful; see the notes after them.", "from_the_vacuum_eV": {"HSE06": -3.8, "screened hybrid": -3.61, "r²SCAN+rVV10": -3.69, "r²SCAN+rVV10 with spin–orbit coupling": -3.67}, "above_the_valence_band_eV": {"HSE06": 1.42, "screened hybrid": 1.79, "r²SCAN+rVV10": 1.39, "r²SCAN+rVV10 with spin–orbit coupling": 1.27}, "below_the_conduction_band_eV": {"HSE06": 0.15, "screened hybrid": 0.12, "r²SCAN+rVV10": -0.22, "r²SCAN+rVV10 with spin–orbit coupling": -0.24}, "notes_on_the_results": {"caution": ["In the screened hybrid the perfect sheet's own level for trapped electrons is deeper than this one or within 0.2 eV of it, so in this step the defect holds them little better, if at all. At the charge 0 the same atoms were 0.2 eV lower as another defect, in HSE06, which isn't counted."]}}], "agreement_of_the_methods": "HSE06, r²SCAN+rVV10 and rev-vdW-DF2 agree on the sign of the formation energy from the elements, and span 1.17 eV, or 33% of the largest. HSE06, screened hybrid, r²SCAN+rVV10 and rev-vdW-DF2 disagree on its charge at mid-gap, though a level lies close to there. From the vacuum, the 4 functionals' (+2/+1) levels span 0.20 eV, or 13% of HSE06's gap. From the vacuum, the 4 functionals' (+1/0) levels span 0.42 eV, or 27% of HSE06's gap. From the vacuum, the 3 functionals' (0/-1) levels span 0.19 eV, or 12% of HSE06's gap.", "states": [{"charge": 2, "method": "HSE06", "net_spin_μB": 3, "structure": "One V lies 1.71 Å beyond the sheet's outer plane of atoms, in line with a site of Mo along the normal, with 3 Te at 2.71 Å and 1 Mo at 3.50 Å.", "largest_moments_μB": ["V 2.94"], "Bader_charges_e": ["V +1.12"], "one_electron_levels_in_the_gap_eV": {"HSE06": ["0.81 (×2): up, empty, 65% on V, 19% on Mo, 16% on Te", "1.06: up, empty, 37% on Mo, 36% on V, 27% on Te", "1.38: down, empty, 65% on Mo, 25% on Te, 11% on V", "1.55 (×4): down, empty, 51% on Mo, 34% on Te, 15% on V"], "r²SCAN+rVV10 with spin–orbit coupling": ["0.17 (×2): empty", "0.63: empty", "0.90: empty", "0.96 (×2): empty", "0.99: empty"]}, "charge_correction_eV": 2.92, "nearest_atoms": ["V 0.00 0.00 3.52", "Te 0.00 2.07 1.78", "Te 1.80 -1.04 1.78", "Te -1.80 -1.04 1.78", "Mo 0.00 0.00 0.02"]}, {"charge": 1, "method": "HSE06", "net_spin_μB": 4, "structure": "One V lies 1.61 Å beyond the sheet's outer plane of atoms, in line with a site of Mo along the normal, with 3 Te at 2.68 Å and 1 Mo at 3.34 Å.", "largest_moments_μB": ["V 3.44", "Mo 0.27", "Te 0.06", "Te 0.06", "Te 0.06"], "Bader_charges_e": ["V +0.81"], "one_electron_levels_in_the_gap_eV": {"HSE06": ["1.35: up, empty, 52% on Mo, 28% on Te, 19% on V"], "r²SCAN+rVV10 with spin–orbit coupling": ["0.08 (×2): filled", "0.72: empty"]}, "charge_correction_eV": 0.75, "nearest_atoms": ["V 0.00 0.00 3.45", "Te 1.84 -1.07 1.82", "Te 0.00 2.13 1.82", "Te -1.85 -1.07 1.82", "Mo 0.00 0.00 0.11"], "next_states_found": [{"higher_by_eV": {"HSE06": 0.76}, "net_spin_μB": 6, "structure": "One V lies 1.61 Å beyond the sheet's outer plane of atoms, in line with a site of Mo along the normal, with 3 Te at 2.68 (×2) and 2.73 Å and 1 Mo at 3.34 Å."}]}, {"charge": 0, "method": "HSE06", "net_spin_μB": 5, "structure": "One V lies 1.55 Å beyond the sheet's outer plane of atoms, in line with a site of Mo along the normal, with 3 Te at 2.66 Å and 1 Mo at 3.24 Å.", "largest_moments_μB": ["V 3.50", "Mo 0.76", "Te 0.08", "Te 0.08", "Te 0.08", "Mo 0.08", "Mo 0.08"], "Bader_charges_e": ["V +0.71"], "one_electron_levels_in_the_gap_eV": {"HSE06": ["0.14 (×2): up, filled, 61% on V, 20% on Mo, 20% on Te", "0.98: up, filled, 60% on Mo, 26% on Te, 14% on V"], "r²SCAN+rVV10 with spin–orbit coupling": ["0.07: filled", "0.10: filled", "0.39 (×2): filled", "0.60: filled"]}, "nearest_atoms": ["V 0.00 0.00 3.41", "Te -1.87 -1.08 1.85", "Te 0.00 2.16 1.85", "Te 1.87 -1.08 1.85", "Mo 0.00 0.00 0.17"], "next_states_found": [{"higher_by_eV": {"HSE06": 0.0}, "net_spin_μB": 3, "structure": "One V lies 1.61 Å beyond the sheet's outer plane of atoms, in line with a site of Mo along the normal, with 3 Te at 2.70 Å and 1 Mo at 3.34 Å. Its moments are opposed (a broken-symmetry state), so this isn't a true gap between multiplets."}]}, {"charge": -1, "method": "HSE06", "net_spin_μB": 4, "structure": "One V lies 1.51 Å beyond the sheet's outer plane of atoms, in line with a site of Mo along the normal, with 3 Te at 2.66 Å and 1 Mo at 3.23 Å.", "largest_moments_μB": ["V 3.46", "Mo -0.95", "Mo 0.89", "Mo -0.75", "Mo 0.58", "Mo 0.49", "Mo 0.13"], "Bader_charges_e": ["V +0.74"], "one_electron_levels_in_the_gap_eV": {"HSE06": ["0.03: up, filled, 45% on Mo, 34% on V, 22% on Te", "0.17: up, filled, 64% on Mo, 29% on Te, 7% on V", "0.27: up, filled, 55% on V, 24% on Mo, 21% on Te", "0.75: up, filled, 67% on Mo, 27% on Te, 6% on V", "0.12: down, filled, 73% on Mo, 27% on Te", "0.53: down, filled, 69% on Mo, 30% on Te"], "r²SCAN+rVV10 with spin–orbit coupling": ["0.04: filled", "0.07: filled", "0.14: filled", "0.39 (×2): filled", "0.63: filled", "0.69: filled"]}, "charge_correction_eV": 0.57, "nearest_atoms": ["V 0.00 0.00 3.35", "Te -1.86 -1.07 1.78", "Te 1.84 -1.04 1.74", "Te -0.02 2.24 1.89", "Mo -0.04 0.17 0.13"], "next_states_found": [{"higher_by_eV": {"HSE06": 0.06}, "net_spin_μB": 2, "structure": "One V lies 1.54 Å beyond the sheet's outer plane of atoms, in line with a site of Mo along the normal, with 3 Te at 2.68 Å and 1 Mo at 3.26 Å. Its moments are opposed (a broken-symmetry state), so this isn't a true gap between multiplets."}, {"higher_by_eV": {"HSE06": 0.07}, "net_spin_μB": 6, "structure": "One V lies 1.52 Å beyond the sheet's outer plane of atoms, in line with a site of Mo along the normal, with 3 Te at 2.67 Å and 1 Mo at 3.21 Å. Its moments are opposed (a broken-symmetry state), so this isn't a true gap between multiplets."}]}], "lowest_neutral_shapes_of_the_search": [{"method": "r²SCAN+rVV10, roughly, in the small cell", "above_the_lowest_eV": 0.0, "net_spin_μB": 5, "structure": "One V lies 1.43 Å beyond the sheet's outer plane of atoms, in line with a site of Mo along the normal, with 3 Te at 2.60 Å and 1 Mo at 3.12 Å."}, {"method": "r²SCAN+rVV10, roughly, in the small cell", "above_the_lowest_eV": 0.31, "net_spin_μB": 3, "structure": "One V lies 1.49 Å beyond the sheet's outer plane of atoms, in line with a site of Mo along the normal, with 3 Te at 2.64 Å and 1 Mo at 3.22 Å."}, {"method": "r²SCAN+rVV10, roughly, in the small cell", "above_the_lowest_eV": 0.41, "net_spin_μB": 5, "structure": "One V lies 1.88 Å beyond the sheet's outer plane of atoms, in a hollow, with 3 Te at 2.72, 2.79 and 2.85 Å."}, {"method": "r²SCAN+rVV10, roughly, in the small cell", "above_the_lowest_eV": 0.61, "net_spin_μB": 3, "structure": "One V lies 1.80 Å beyond the sheet's outer plane of atoms, in a hollow, with 3 Te at 2.69, 2.76 and 2.81 Å."}], "the_same_neutral_atoms_as_another_defect": {"lower_by_eV": {"HSE06": 0.22, "r²SCAN+rVV10": 0.72}, "method": "HSE06", "net_spin_μB": 1, "structure": "One Te lies 1.13 Å outwards and 0.59 Å sideways from a site of Te, with 1 V at 2.46 Å, 1 Mo at 3.02 Å and 2 Te at 3.27 Å. From it, that site's other neighbours are 2 Mo at 4.13 and 4.16 Å. One V lies 0.72 Å inwards and 1.00 Å sideways from a site of Te, with 4 Mo at 2.45, 2.49, 3.07 and 3.27 Å and 4 Te at 2.46, 2.69, 2.75 and 2.81 Å."}, "run_times": ["r²SCAN+rVV10 single point in our DFT code (36 atoms): 14 s on 4 vCPUs (AMD EPYC).", "r²SCAN+rVV10 rough relaxations of the search, up to eight in turn, in our DFT code, 21 runs (37 atoms): 318 to 5,215 s each on 4 vCPUs (AMD EPYC 9755).", "relaxations with a learned potential, and not DFT (37 atoms): 5 s on one shared H100.", "r²SCAN+rVV10 single point in our DFT code, 7 runs (108 to 109 atoms): 43 to 408 s each on 16 vCPUs (AMD EPYC, AMD EPYC 9755).", "r²SCAN+rVV10 relaxation in our DFT code, 18 runs (109 atoms): 313 to 1,647 s each on 16 vCPUs (AMD EPYC 9755, Intel Xeon 6975P-C).", "HSE06 single point in our DFT code (108 atoms): 14 s on one H100.", "HSE06 relaxation in our DFT code, 23 runs (109 atoms): 27 to 96 s each on one H100.", "r²SCAN+rVV10 search for a lower electronic state in our DFT code, 7 runs (109 atoms): 778 to 3,702 s each on 16 vCPUs (AMD EPYC 9755).", "HSE06 search for a lower electronic state in our DFT code, 7 runs (109 atoms): 62 to 288 s each on one H100.", "screened hybrid single point in our DFT code (108 atoms): 31 s on one H200.", "screened hybrid single point with a search for a lower electronic state in our DFT code, 5 runs (109 atoms): 156 to 222 s each on one H100.", "rev-vdW-DF2 single point in our DFT code (108 atoms): 26 s on 16 vCPUs (AMD EPYC).", "rev-vdW-DF2 relaxation with a search for a lower electronic state in our DFT code, 5 runs (109 atoms): 480 to 927 s each on 16 vCPUs (AMD EPYC 9755).", "r²SCAN+rVV10 spin–orbit single point in our DFT code (108 atoms): 15 s on one H200.", "r²SCAN+rVV10 spin–orbit single point with a search for a lower electronic state in our DFT code, 5 runs (109 atoms): 46 to 75 s each on one H100."]}